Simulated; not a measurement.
{"formula": "C7H15ClN2O4", "space_group": "P1", "property": "Bader charges", "method": {"name": "r²SCAN+rVV10, with Bader's analysis of the density", "program": "our DFT code", "known_error": "In our tests on over 100 crystals, our DFT code's and VASP's mean charges of an element differed by 0.01 e in the median, and by about 0.3 e at most, in perchlorates, where our DFT code's match a calculation with all the electrons."}, "notes": ["Sites are numbered by element in the order of the structure's list, and are given only where an element's atoms differ by 0.05 e or more.", "A Bader charge is not an oxidation state: in a salt it's usually smaller, and in an alloy it also counts how the atoms share the space.", "Our own script averages the atoms' charges, and gives any maximum of the density on a bond between two like atoms of a non-metal or metalloid to those atoms.", "The remaining notes are on the crystal's structure and ground state.", "In a crystal of molecules, the gap in r²SCAN+rVV10 was typically 35 to 45% narrower than by G₀W₀ in our tests."], "caution": "The crystal's structure or ground state is in some doubt; see the notes after the results.", "structure": {"cell": {"a": 6.666, "b": 8.561, "c": 8.5, "alpha": 78.76, "beta": 84.92, "gamma": 81.86}, "sites": [["C", "1a", 0, 0, 0], ["C", "1a", 0.0147, 0.1749, 0.1984], ["C", "1a", 0.0719, 0.687, 0.7652], ["C", "1a", 0.0692, 0.0207, 0.3166], ["C", "1a", 0.195, 0.6404, 0.6171], ["C", "1a", 0.271, 0.3714, 0.8063], ["C", "1a", 0.3514, 0.492, 0.6665], ["C", "1a", 0.6133, 0.0554, 0.1954], ["C", "1a", 0.704, 0.1779, 0.0612], ["C", "1a", 0.7651, 0.9061, 0.245], ["C", "1a", 0.8973, 0.5229, 0.5536], ["C", "1a", 0.8965, 0.8588, 0.1014], ["C", "1a", 0.9566, 0.3675, 0.6688], ["C", "1a", 0.968, 0.5483, 0.8683], ["H", "1a", 0.0687, 0.2852, 0.6136], ["H", "1a", 0.13, 0.0468, 0.4223], ["H", "1a", 0.155, 0.2296, 0.1658], ["H", "1a", 0.1773, 0.7254, 0.8367], ["H", "1a", 0.1649, 0.977, 0.0042], ["H", "1a", 0.147, 0.5764, 0.4055], ["H", "1a", 0.1859, 0.9407, 0.2636], ["H", "1a", 0.2797, 0.7392, 0.5612], ["H", "1a", 0.3152, 0.3917, 0.9205], ["H", "1a", 0.3226, 0.2476, 0.7949], ["H", "1a", 0.4017, 0.4358, 0.5624], ["H", "1a", 0.4833, 0.5335, 0.705], ["H", "1a", 0.4842, 0.0151, 0.1515], ["H", "1a", 0.5571, 0.1093, 0.3001], ["H", "1a", 0.6522, 0.3002, 0.0782], ["H", "1a", 0.6577, 0.1642, 0.9452], ["H", "1a", 0.6824, 0.807, 0.3027], ["H", "1a", 0.7753, 0.5959, 0.6104], ["H", "1a", 0.8034, 0.5678, 0.8635], ["H", "1a", 0.7945, 0.8182, 0.0285], ["H", "1a", 0.8217, 0.3073, 0.7072], ["H", "1a", 0.834, 0.494, 0.4503], ["H", "1a", 0.8057, 0.9794, 0.4579], ["H", "1a", 0.9077, 0.2604, 0.254], ["H", "1a", 0.9571, 0.7893, 0.7291], ["H", "1a", 0.9587, 0.807, 0.4274], ["H", "1a", 0.9667, 0.0147, 0.8739], ["H", "1a", 1.0016, 0.5319, 0.9943], ["H", "1a", 0.9976, 0.2956, 0.9143], ["H", "1a", 1.0101, 0.757, 0.1418], ["O", "1a", 0.3215, 0.4537, 0.2333], ["O", "1a", 0.3117, 0.0416, 0.635], ["O", "1a", 0.3843, 0.7207, 0.223], ["O", "1a", 0.4701, 0.5971, -0.0049], ["O", "1a", 0.5119, 0.9588, 0.8596], ["O", "1a", 0.5819, 0.8296, 0.634], ["O", "1a", 0.6601, 0.5133, 0.2258], ["O", "1a", 0.6541, 0.0953, 0.6146], ["N", "1a", 0.0447, 0.3916, 0.8179], ["N", "1a", 0.0601, 0.6214, 0.4949], ["N", "1a", 0.8961, 0.9281, 0.3727], ["N", "1a", 0.9275, 0.1549, 0.0504], ["Cl", "1a", 0.4597, 0.5716, 0.1686], ["Cl", "1a", 0.5135, 0.9804, 0.6872]], "relaxed_in": "r²SCAN+rVV10", "starting_structure": "a measured one from the Crystallography Open Database"}, "values": {"mean_charges_e": {"C": 0.21, "H": 0.11, "O": -1.06, "N": -1.11, "Cl": 3.3}, "charges_of_unlike_sites_e": {"C1": 0.31, "C2": 0.31, "C3": 0.0, "C4": 0.27, "C5": 0.35, "C6": 0.27, "C7": -0.01, "C8": -0.01, "C9": 0.32, "C10": 0.29, "C11": 0.34, "C12": -0.01, "C13": 0.25, "C14": 0.26, "H1": 0.07, "H2": 0.09, "H3": 0.05, "H4": 0.06, "H5": 0.05, "H6": 0.42, "H7": 0.08, "H8": 0.06, "H9": 0.07, "H10": 0.07, "H11": 0.04, "H12": 0.04, "H13": 0.04, "H14": 0.03, "H15": 0.05, "H16": 0.04, "H17": 0.08, "H18": 0.05, "H19": 0.08, "H20": 0.06, "H21": 0.06, "H22": 0.08, "H23": 0.47, "H24": 0.06, "H25": 0.03, "H26": 0.51, "H27": 0.03, "H28": 0.06, "H29": 0.51, "H30": 0.03}, "mean_basin_volumes_Å3": {"C": 7.8, "H": 5.6, "O": 16.9, "N": 9.9, "Cl": 5.4}}, "ground_state": {"method": "r²SCAN+rVV10", "program": "our DFT code", "energy_above_hull_meV_per_atom": 457, "magnetic_order": "none"}, "notes_on_the_results": {"notes": ["The remaining notes are on the crystal's structure and ground state.", "The crystal's relaxation moved far from the starting structure.", "Its volume ends 6% smaller than in the measured structure from which it began. The calculation leaves out thermal and zero-point expansion."]}, "run_times": {"this_property": ["Our DFT code, r²SCAN+rVV10 single point with Bader charges (58 atoms, 90 k-points): 44 s on 16 vCPUs (AMD EPYC)."]}}